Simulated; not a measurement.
{"formula": "SrCaCu10", "space_group": "Pmmm", "property": "relaxed structure and formation energy", "method": {"name": "r²SCAN", "program": "dft", "known_error": "On alloys and other crystals with few anions or none in our tests, it missed measured formation enthalpies by 0.05 eV per atom and volumes by 1.5% on average. Its competing phases and elements may have used any of our builds. Put on one zero, their energies agreed within 0.13 meV per atom in nine of ten, but about one magnetic run in fifty ended in another state."}, "notes": ["A learned potential took the relaxation's first steps, and DFT finished it. No distortion of lower symmetry was looked for, except any that an order of spins or orbitals brings, so the crystal may be unstable against one.", "The hull is built from a list of measured and predicted phases of these elements, in the same method. Most of those were relaxed by a learned potential and then loosely by DFT, which in a few left the potential's cell as it was.", "In our tests the cohesive energies of 22 transition metals missed by 0.4 eV per atom on average, and a compound carries its elements' errors in proportion.", "The states at the Fermi level are averaged over about 0.1 eV.", "A label such as Cu1 counts that element's sites, in the structure's order.", "The formation energy is relative to fcc Sr (ferromagnetic in r²SCAN, unlike the real metal; the moments lower that metal by about 8 meV per Sr atom), fcc Ca and fcc Cu.", "Our list of phases has no other structure of this formula, so none was compared."], "structure": {"cell": {"a": 4, "b": 5.127, "c": 8.888}, "sites": [["Sr", "1a", 0, 0, 0], ["Ca", "1g", 0, 0.5, 0.5], ["Cu", "1d", 0.5, 0, 0.5], ["Cu", "1f", 0.5, 0.5, 0], ["Cu", "2q", 0, 0, 0.3389], ["Cu", "2r", 0, 0.5, 0.1735], ["Cu", "4v", 0.5, 0.2531, 0.2557]], "relaxed_in": "r²SCAN", "before_relaxation": {"source": "a calculated one from the Alexandria database", "space_group": "Pmmm", "cell": {"a": 4.04, "b": 5.198, "c": 8.993}, "sites": [["Sr", "1a", 0, 0, 0], ["Ca", "1g", 0, 0.5, 0.5], ["Cu", "1d", 0.5, 0, 0.5], ["Cu", "1f", 0.5, 0.5, 0], ["Cu", "2q", 0, 0, 0.3397], ["Cu", "2r", 0, 0.5, 0.1731], ["Cu", "4v", 0.5, 0.2524, 0.2553]]}}, "values": {"formation_energy_eV_per_atom": -0.082, "energy_above_hull_meV_per_atom": 0, "cohesive_energy_eV_per_atom": 3.65, "band_gap_eV": 0.0, "states_at_fermi_level_per_eV_per_atom": 0.39, "unenhanced_sommerfeld_coefficient_mJ_per_K2_per_mol_of_atoms": 0.91, "density_g_per_cm3": 6.95, "volume_Å3_per_atom": 15.19, "magnetic_order": "none", "dimensions_of_bonding": 3, "is_polar": false, "nearest_neighbours_Å": {"Cu–Cu": 2.46, "Ca–Cu": 2.9, "Sr–Cu": 2.99}, "neighbours": {"Sr": "18 Cu at 2.99 to 3.29 Å", "Ca": "18 Cu at 2.90 to 3.25 Å", "Cu1": "8 Cu (4 at 2.46 and 4 at 2.53 Å) and 4 Ca at 3.25 Å [icosahedron]", "Cu2": "8 Cu (4 at 2.53 and 4 at 2.60 Å) and 4 Sr at 3.25 Å [icosahedron]", "Cu3": "9 Cu (6 at 2.46 to 2.50 and 3 at 2.86 to 2.96 Å), 2 Ca at 2.94 Å and 1 Sr at 3.01 Å", "Cu4": "9 Cu (6 at 2.48 to 2.53 and 3 at 2.96 to 3.08 Å), 1 Ca at 2.90 Å and 2 Sr at 2.99 Å", "Cu5": "8 Cu at 2.48 to 2.60 Å, 2 Ca at 3.21 Å and 2 Sr at 3.29 Å [icosahedron]"}, "shortest_distances_of_other_pairs_Å": {"Sr–Sr": 4.0, "Ca–Ca": 4.0}, "lowest_mixture_of_other_formulas": [{"formula": "CaCu5", "space_group": "P6/mmm", "share_of_atoms": 0.5, "formation_energy_eV_per_atom": -0.115, "structure_is_from": "the Materials Project"}, {"formula": "SrCu3", "space_group": "R-3m", "share_of_atoms": 0.267, "formation_energy_eV_per_atom": -0.062, "structure_is_from": "OQMD"}, {"formula": "SrCu13", "space_group": "Fm-3c", "share_of_atoms": 0.233, "formation_energy_eV_per_atom": -0.031, "structure_is_by_analogy": true}], "energy_above_that_mixture_meV_per_atom": 0}, "notes_on_the_results": {"notes": ["The relaxed crystal is itself among the listed phases, one from Alexandria.", "No lower state came from starting with parallel spins."]}, "run_times": {"relaxation_and_ground_state": ["The learned potential PET-MAD, first guess at the structure, which DFT may not use (12 atoms): 10 s on 4 vCPUs (AMD EPYC).", "r²SCAN single point, 5 runs (12 atoms): from 14 s (180 k-points, light settings) to 34 s (480 k-points) on 4 vCPUs (AMD EPYC), summing to 1.9 min.", "r²SCAN relaxation, 2 runs (12 atoms): 12 s (210 k-points, 5 steps) and 19 s (480 k-points, 4 steps) on 16 vCPUs (AMD EPYC).", "r²SCAN single point with band energies (12 atoms, 252 k-points, bands at 225 k-points): 22 s on 16 vCPUs (AMD EPYC).", "Together these used 22 vCPU-minutes."]}}